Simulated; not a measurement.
{"formula": "Rb2KBi2Cl9", "space_group": "P321", "property": "effective masses", "method": {"name": "r²SCAN+rVV10 without spin–orbit coupling or phonons, as the bare bands' conductivity masses, averaged over each edge's carriers at 300 K", "program": "The DFT code and BoltzTraP2 26.3.1", "known_error": "Without spin–orbit coupling, masses in compounds of Tl, Pb, Bi, Po or At can be far off, and in our tests on two lead chalcogenides were about four times the measured ones or more."}, "notes": ["A carrier's mass is the harmonic mean over directions.", "The distance to the next band is the least at one k-point, among the states within 0.1 eV of the edge.", "Spin–orbit coupling on its heavy atoms can change the masses markedly.", "Coordinates of k are in the reciprocal axes of the conventional cell.", "The remaining notes are on the crystal's structure and ground state.", "Without spin–orbit coupling, the gap in r²SCAN+rVV10 of a compound of Pb, Bi or Po can be far wider than the real one, as it is in PbTe and Bi₂Te₃.", "With spin–orbit coupling a gap in r²SCAN+rVV10 is usually too narrow, so it needn't be nearer the real one than the gap without."], "values": {"electron_mass_mₑ": 0.92, "electron_masses_by_direction_mₑ": {"in the ab plane": 1.0, "along c": 0.76}, "electron_density_of_states_mass_mₑ": 3.0, "effective_density_of_conduction_states_at_300_K_per_cm3": 1.3e+20, "conduction_bottom_at": "near k = (0, 0.2, 0.39)", "distance_to_the_next_conduction_band_eV": 0.0, "hole_mass_mₑ": 1.5, "hole_masses_by_direction_mₑ": {"in the ab plane": 3.0, "along c": 0.72}, "hole_density_of_states_mass_mₑ": 2.3, "effective_density_of_valence_states_at_300_K_per_cm3": 8.6e+19, "valence_top_at": "Γ", "distance_to_the_next_valence_band_eV": 0.83}, "structure": {"cell": {"a": 7.452, "c": 9.341}, "sites": [["Rb", "2d", "1/3", "2/3", 0.356], ["K", "1a", 0, 0, 0], ["Bi", "2d", "1/3", "2/3", 0.815], ["Cl", "3e", 0.4168, 0, 0], ["Cl", "6g", 0.1271, 0.7925, 0.6641]], "relaxed_in": "r²SCAN+rVV10", "starting_structure": "a calculated one, made by putting other elements into a structure from the Materials Project or the Crystallography Open Database and relaxing it with the learned potential PET-OMat"}, "ground_state": {"method": "r²SCAN+rVV10", "program": "dft", "energy_above_hull_meV_per_atom": 44, "magnetic_order": "none"}, "notes_on_the_results": {"notes": ["The conduction band comes within 0.02 eV of its bottom at Γ too."]}, "run_times": {"this_property": ["r²SCAN+rVV10 single point with band energies, 6 runs (14 atoms, 18 k-points): from 10 s (bands at 24 k-points) to 94 s (bands at 320 k-points) on 16 vCPUs, summing to 3.9 min.", "r²SCAN+rVV10 single point with band energies (14 atoms, 18 k-points, bands at 1 k-point): 13 s on 4 vCPUs (Intel Xeon).", "BoltzTraP2, band interpolation and Boltzmann transport (14 atoms, 5 bands, 472 irreducible k-points): 8 s on 4 vCPUs (AMD EPYC).", "Together these used 64 vCPU-minutes."]}}